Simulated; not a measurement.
{"formula": "Mn2Rh4GaAl", "space_group": "P4/mmm", "property": "magnetic ground state among collinear orders", "method": {"name": "r²SCAN", "program": "dft", "known_error": "On metals of V to Ni other than oxides and halides in our tests, it told rightly whether a magnet has a net moment or is an antiferromagnet in 82 of 96, made strong magnets' net moments 14% too large on average, and gave moments to 13 of 22 that have no magnetic order. Its competing phases and elements may have used any of our builds. Put on one zero, their energies agreed within 0.13 meV per atom in nine of ten, but about one magnetic run in fifty ended in another state."}, "notes": ["The moments are spins alone, and a site's is that within a sphere whose radius is about 0.4 of its atom's shortest bond.", "A label such as Mn1 counts that element's sites, in the structure's order.", "Plain r²SCAN's moments in the antiferromagnetic metals that we tested were about right where the measured ones are large, but 1 to 2 μB too high where those are about 2 μB or less. Plain r²SCAN also gives moments, small or large, to many metals that have no magnetic order."], "caution": "Some of these results are doubtful; see the notes after them.", "values": {"magnetic_order": "antiferromagnetic", "kind_of_order_is_decided_in_this_method": true, "net_moment_μB_per_formula_unit": 0.0, "site_moments_μB": {"Mn1": [3.85, -3.85], "Mn2": [3.91, -3.91], "Rh": [0.12, -0.12]}, "list_of_orders": [{"order": "the ground state's order (spins opposed in half of the Mn1–Mn2 pairs at 4.25 Å, half of the Mn1–Mn1 pairs at 4.25 Å, all at 6.01 Å and all of the Mn2–Mn2 pairs at 6.01 Å)", "energy_meV_per_magnetic_atom": -10.2}, {"order": "spins opposed in half of the Mn1–Mn2 pairs at 4.25 Å, half of the Mn1–Mn1 pairs at 4.25 Å, 5/6 at 6.01 Å and 5/6 of the Mn2–Mn2 pairs at 6.01 Å", "energy_meV_per_magnetic_atom": -4.2}, {"order": "parallel spins", "energy_meV_per_magnetic_atom": 0}, {"order": "spins opposed in all of the Mn1–Mn2 pairs at 4.25 Å, none of the Mn1–Mn1 pairs at 4.25 Å, none at 6.01 Å and none of the Mn2–Mn2 pairs at 6.01 Å", "energy_meV_per_magnetic_atom": 36}]}, "structure": {"cell": {"a": 4.255, "c": 6.022}, "sites": [["Mn", "1a", 0, 0, 0], ["Mn", "1d", 0.5, 0.5, 0.5], ["Rh", "4i", 0, 0.5, 0.2488], ["Ga", "1b", 0, 0, 0.5], ["Al", "1c", 0.5, 0.5, 0]], "relaxed_in": "r²SCAN", "starting_structure": "a calculated one from the Open Quantum Materials Database"}, "ground_state": {"method": "r²SCAN", "program": "dft", "energy_above_hull_meV_per_atom": 0}, "notes_on_the_results": {"notes": ["By their coarse meshes of k-points, the list's energies can be several meV off.", "Spins are opposed in half of the Mn1–Mn1 pairs at 4.25 Å and in half of the Mn2–Mn2 pairs at 4.25 Å. The spins form alternating (101) layers, 3.5 Å apart.", "This is the lowest state found from 13 collinear starts. The list's distances and energies, per Mn, are from rougher runs with fewer k-points, on the structure relaxed from parallel spins. With the two compared states relaxed and with the full k-points, this state lies 13.9 meV per Mn below parallel spins. The list leaves out further states, from +1.5 up.", "In its magnetic order, a distortion strains the crystal by up to 0.2%, which is averaged out in the structure that is given."]}}